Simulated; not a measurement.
{"material": "amorphous Ti₀.₈B₀.₂O₁.₉ on GaN", "family": "amorphous insulators on GaN and silicon carbide", "design": {"channel": "GaN", "host": "Ti", "guest": "B", "share": 0.2, "nitrogen": 0}, "what": "one cell of amorphous Ti₀.₈B₀.₂O₁.₉", "formula": "Ti32B8O76", "method": "Quenched from the melt with the learned potential PET-MAD, which also gave the vibrations, and relaxed with its cell in r²SCAN (our DFT code). The gap with vibrations is from one snapshot, so its difference from the gap at rest is noisy. A gap is at Γ. It passes over one filled level for every 20 anions, and up to as many empty ones that are spread over fewer than ten atoms. The number of empty levels that are passed over is 0 in r²SCAN, 0 in HSE06, and in dielectric-dependent PBE0 0 at rest and 3 in the snapshot. So those four gaps may not all end on the same level. With no empty level passed over in each, and the same filled ones, the gaps would be 3.16, 4.37, 5.30 and 4.89 eV. Our DFT code is version 0.2.0, and VASP is version 6.6.1, in our patched build r10. PET-MAD gives forces in two ways, as the gradient of its energy and by a quicker direct prediction, which needn't agree with it. This cell was quenched with the gradient, and the glasses in the method's own check against measurements with the direct forces. The optical permittivity is from r²SCAN in VASP.", "check_against_measurements": {"summary": "Barriers for holes were compared with 18 photoemission values from three groups, mostly of simple oxides on GaN. A change of insulator within one group's values was 0.63 eV off, against 1.03 eV for predicting no change, but among the metal oxides alone it was hardly better than predicting no change. Barriers for electrons failed the same check (1.6 eV off, no better than no change), and oxynitrides, the interface's own dipole and the other properties are unchecked.", "properties": {"barrier for holes": {"bar": "missed, with an error in a change of 0.63 eV, where 0.5 was allowed and predicting no change gives 1.03", "least_change_taken_as_resolved": "0.65 eV"}}, "failed": {"barrier for electrons": "an error in a change of 1.63 eV, against a bar of 0.50 and 1.60 for predicting no change"}}, "known_limit": "Against 12 measured cases on GaN and SiC, ten of this method's conduction edges were within about 0.8 eV, as often high as low. MgO's was about 3 eV too low, and that of an oxide of Al and Ti 1.5 eV too high. So a change in the barrier for electrons between insulators was no better than predicting none.", "caveats": ["By our own rule, a cell is partly crystallised if its cations' strongest Bragg peak is over half a perfect crystal's. Glassy ones have 0.15 to 0.4 of it, and some lie between.", "The hybrid's gaps of these glasses can miss those of real films by about 2 eV either way. Silica's is 9.9 eV against a measured 8.9 (Afanas'ev and Stesmans, 2000), and MgO's barriers on GaN are 2.3 eV for holes and 0.1 for electrons, against a measured 1.2 and 2.8 (Supardan and colleagues, 2019)."], "quench_ps": 13.8, "partly_crystallised": false, "density_g_cm3": 2.757, "optical_permittivity_zz": 3.756, "gap_ev": {"r2scan": 3.162, "hse06": 4.37, "dielectric_dependent_pbe0": 5.3, "dielectric_dependent_pbe0_with_vibrations": 5.288}, "cations": {"B": {"anions_around": 3.125, "median_bond_angstrom": 1.377}, "Ti": {"anions_around": 4.938, "median_bond_angstrom": 1.864}}, "largest_force_left_ev_angstrom": 0.045, "structure_from_learned_potential": {"lattice_angstrom": [[11.918, 0.0, 0.0], [0.0, 11.918, 0.0], [0.0, 0.0, 11.918]], "sites_fractional": [["O", 0.3632, 0.4338, 0.4485], ["O", 0.3339, 0.5186, 0.0393], ["O", 0.271, 0.7204, 0.8856], ["O", 0.2219, 0.355, 0.8964], ["Ti", 0.5386, 0.1207, 0.2991], ["O", 0.6986, 0.1653, 0.6846], ["O", 0.1621, 0.7467, 0.1094], ["Ti", 0.1966, 0.1874, 0.2269], ["Ti", 0.2004, 0.8777, 0.1895], ["Ti", 0.5488, 0.4257, 0.7848], ["O", 0.8724, 0.3133, 0.5822], ["B", 0.9762, 0.1351, 0.8385], ["Ti", 0.0911, 0.3229, 0.8225], ["O", 0.9288, 0.5871, 0.1543], ["Ti", 0.7984, 0.2726, 0.7089], ["O", 0.4921, 0.2636, 0.3321], ["Ti", 0.772, 0.5639, 0.7471], ["Ti", 0.9515, 0.501, 0.3085], ["Ti", 0.4873, 0.468, 0.0743], ["Ti", 0.0039, 0.5856, 0.8302], ["O", 0.0836, 0.1641, 0.8763], ["O", 0.7117, 0.6071, 0.013], ["O", 0.5123, 0.6186, 0.9906], ["O", 0.9863, 0.3655, 0.2574], ["Ti", 0.8015, 0.6761, 0.1094], ["Ti", 0.3727, 0.6067, 0.9181], ["O", 0.6738, 0.1015, 0.2201], ["O", 0.2222, 0.8128, 0.3423], ["O", 0.7985, 0.4906, 0.3211], ["O", 0.5908, 0.8007, 0.7631], ["O", 0.9966, 0.4902, 0.454], ["B", 0.4303, 0.7436, 0.5653], ["O", 0.0578, 0.9113, 0.2283], ["O", 0.0981, 0.5964, 0.2827], ["O", 0.3642, 0.8916, 0.2171], ["O", 0.7839, 0.8637, 0.8557], ["Ti", 0.981, 0.4195, 0.5894], ["Ti", 0.6617, 0.5533, 0.2998], ["O", 0.4519, 0.1093, 0.162], ["O", 0.4997, 0.0638, 0.5855], ["O", 0.6906, 0.928, 0.6092], ["O", 0.6512, 0.1253, 0.4262], ["O", 0.9141, 0.5126, 0.6865], ["O", 0.7102, 0.6821, 0.2349], ["O", 0.7925, 0.0157, 0.0285], ["Ti", 0.6526, 0.0672, 0.5757], ["O", 0.5434, 0.9386, 0.0579], ["O", 0.5555, 0.4863, 0.206], ["O", 0.1817, 0.2217, 0.0661], ["O", 0.53, 0.4229, 0.6357], ["O", 0.6078, 0.163, 0.9858], ["O", 0.1654, 0.6717, 0.5387], ["Ti", 0.8857, 0.9113, 0.952], ["Ti", 0.3257, 0.0013, 0.8179], ["O", 0.1829, 0.9639, 0.8523], ["O", 0.433, 0.7764, 0.455], ["Ti", 0.3529, 0.3175, 0.3483], ["O", 0.9881, 0.7638, 0.404], ["O", 0.2708, 0.1917, 0.3658], ["O", 0.6313, 0.5704, 0.8288], ["O", 0.8969, 0.8474, 0.6714], ["B", 0.3881, 0.0373, 0.5871], ["Ti", 0.0808, 0.6019, 0.1141], ["O", 0.4288, 0.8935, 0.8288], ["B", 0.487, 0.8354, 0.7469], ["O", 0.2568, 0.9102, 0.0306], ["O", 0.0728, 0.644, 0.961], ["O", 0.5865, 0.5539, 0.4312], ["O", 0.125, 0.8256, 0.6601], ["O", 0.3655, 0.0919, 0.9445], ["O", 0.416, 0.5119, 0.8143], ["O", 0.4163, 0.3256, 0.0485], ["O", 0.92, 0.2313, 0.8033], ["O", 0.0384, 0.9981, 0.0294], ["Ti", 0.4041, 0.9818, 0.0955], ["Ti", 0.7393, 0.8218, 0.7108], ["Ti", 0.1565, 0.7982, 0.9467], ["Ti", 0.787, 0.0961, 0.3544], ["O", 0.0504, 0.1799, 0.2625], ["O", 0.7209, 0.3976, 0.7529], ["B", 0.9499, 0.0467, 0.5318], ["Ti", 0.0131, 0.9164, 0.7233], ["O", 0.4277, 0.8225, 0.6479], ["B", 0.9648, 0.2538, 0.2747], ["O", 0.7421, 0.6743, 0.6538], ["Ti", 0.4742, 0.5077, 0.5226], ["O", 0.4934, 0.9887, 0.3545], ["O", 0.8402, 0.0801, 0.5082], ["O", 0.0125, 0.439, 0.8752], ["B", 0.6215, 0.5667, 0.9489], ["Ti", 0.9645, 0.9051, 0.3432], ["O", 0.8617, 0.2185, 0.3051], ["Ti", 0.3752, 0.8967, 0.3852], ["O", 0.0197, 0.8316, 0.8752], ["O", 0.4945, 0.2867, 0.8272], ["O", 0.2746, 0.3387, 0.2166], ["O", 0.0114, 0.0092, 0.4405], ["O", 0.4246, 0.6332, 0.5909], ["O", 0.5965, 0.4425, 0.9708], ["O", 0.2236, 0.0467, 0.1663], ["Ti", 0.1602, 0.0605, 0.0003], ["O", 0.1286, 0.4635, 0.0894], ["O", 0.3288, 0.0653, 0.6827], ["O", 0.0005, 0.0473, 0.6327], ["Ti", 0.4707, 0.2143, 0.9555], ["Ti", 0.1243, 0.7023, 0.3964], ["B", 0.1295, 0.7133, 0.6418], ["O", 0.1, 0.6365, 0.7225], ["O", 0.3319, 0.9855, 0.501], ["O", 0.86, 0.6304, 0.8508], ["Ti", 0.2421, 0.3678, 0.0484], ["O", 0.8665, 0.8022, 0.0658], ["O", 0.936, 0.0297, 0.8373], ["O", 0.8257, 0.957, 0.3086], ["O", 0.0939, 0.3543, 0.6734], ["Ti", 0.657, 0.0467, 0.0726]]}, "structure_after_r2scan": {"lattice_angstrom": [[11.73, -0.314, -0.29], [-0.314, 12.046, 0.034], [-0.29, 0.034, 12.097]], "sites_fractional": [["O", 0.3765, 0.4281, 0.4408], ["O", 0.3407, 0.5162, 0.0383], ["O", 0.2802, 0.716, 0.8974], ["O", 0.215, 0.3607, 0.8956], ["Ti", 0.5457, 0.122, 0.2959], ["O", 0.6862, 0.1698, 0.6786], ["O", 0.1537, 0.7433, 0.1157], ["Ti", 0.2044, 0.1853, 0.2179], ["Ti", 0.1931, 0.883, 0.1825], ["Ti", 0.5438, 0.4274, 0.7881], ["O", 0.8551, 0.3242, 0.5786], ["B", 0.9618, 0.1344, 0.8359], ["Ti", 0.0798, 0.325, 0.8202], ["O", 0.9326, 0.5773, 0.1563], ["Ti", 0.7867, 0.2811, 0.7048], ["O", 0.5106, 0.2656, 0.3242], ["Ti", 0.767, 0.5661, 0.7456], ["Ti", 0.9564, 0.4954, 0.3112], ["Ti", 0.4941, 0.4671, 0.0733], ["Ti", 0.0035, 0.5798, 0.8254], ["O", 0.0682, 0.1726, 0.8806], ["O", 0.725, 0.6086, 0.0141], ["O", 0.5234, 0.616, 0.9919], ["O", 0.9941, 0.3624, 0.2677], ["Ti", 0.8136, 0.6757, 0.1169], ["Ti", 0.3794, 0.6045, 0.9181], ["O", 0.6813, 0.0944, 0.2239], ["O", 0.2163, 0.8131, 0.3382], ["O", 0.8008, 0.4819, 0.3195], ["O", 0.5761, 0.8068, 0.7677], ["O", 0.9999, 0.4979, 0.4576], ["B", 0.4267, 0.7431, 0.5578], ["O", 0.0599, 0.9267, 0.2321], ["O", 0.1057, 0.5902, 0.2863], ["O", 0.3563, 0.8919, 0.2103], ["O", 0.7826, 0.8506, 0.8676], ["Ti", 0.9719, 0.4277, 0.5891], ["Ti", 0.6698, 0.5533, 0.3041], ["O", 0.4629, 0.1086, 0.1535], ["O", 0.4978, 0.0553, 0.5747], ["O", 0.6883, 0.9293, 0.62], ["O", 0.658, 0.1177, 0.4258], ["O", 0.9077, 0.52, 0.6819], ["O", 0.7248, 0.6798, 0.2382], ["O", 0.7829, 0.0053, 0.0329], ["Ti", 0.6524, 0.0627, 0.5741], ["O", 0.5329, 0.9381, 0.0522], ["O", 0.5581, 0.4871, 0.2092], ["O", 0.1839, 0.2213, 0.0603], ["O", 0.5297, 0.4313, 0.6395], ["O", 0.616, 0.1671, 0.9915], ["O", 0.1588, 0.6886, 0.545], ["Ti", 0.8833, 0.9151, 0.9635], ["Ti", 0.3211, 0.0184, 0.8042], ["O", 0.1757, 0.002, 0.839], ["O", 0.4339, 0.7815, 0.4509], ["Ti", 0.3705, 0.314, 0.3412], ["O", 0.9843, 0.753, 0.3841], ["O", 0.2865, 0.186, 0.3549], ["O", 0.6336, 0.5706, 0.8329], ["O", 0.8921, 0.8473, 0.6867], ["B", 0.3823, 0.0352, 0.576], ["Ti", 0.0844, 0.5916, 0.1196], ["O", 0.4112, 0.903, 0.8111], ["B", 0.4713, 0.8393, 0.7411], ["O", 0.2404, 0.9093, 0.0223], ["O", 0.0729, 0.6302, 0.9642], ["O", 0.6017, 0.5567, 0.4354], ["O", 0.1246, 0.8309, 0.6745], ["O", 0.3691, 0.0951, 0.9409], ["O", 0.4135, 0.5093, 0.8159], ["O", 0.4185, 0.3252, 0.0461], ["O", 0.9072, 0.2262, 0.7922], ["O", 0.0291, 0.0087, 0.0285], ["Ti", 0.3968, 0.9834, 0.0893], ["Ti", 0.7298, 0.8217, 0.7223], ["Ti", 0.1552, 0.7765, 0.9548], ["Ti", 0.7942, 0.0863, 0.3611], ["O", 0.0586, 0.1814, 0.2554], ["O", 0.7165, 0.4006, 0.7582], ["B", 0.9543, 0.0376, 0.5416], ["Ti", 0.016, 0.9185, 0.7354], ["O", 0.4144, 0.816, 0.6411], ["B", 0.976, 0.2502, 0.2812], ["O", 0.727, 0.6788, 0.6609], ["Ti", 0.484, 0.5113, 0.5198], ["O", 0.4842, 0.9959, 0.3495], ["O", 0.8447, 0.0718, 0.5157], ["O", 0.0004, 0.4338, 0.8708], ["B", 0.6296, 0.5655, 0.9509], ["Ti", 0.9686, 0.9012, 0.3439], ["O", 0.8772, 0.2089, 0.3219], ["Ti", 0.3689, 0.8959, 0.3814], ["O", 0.0314, 0.8364, 0.8872], ["O", 0.4922, 0.286, 0.8296], ["O", 0.286, 0.3353, 0.2116], ["O", 0.0117, 0.9941, 0.4546], ["O", 0.4256, 0.6322, 0.5771], ["O", 0.6018, 0.4427, 0.9735], ["O", 0.2316, 0.0493, 0.1531], ["Ti", 0.1542, 0.0667, 0.9904], ["O", 0.1331, 0.4574, 0.0936], ["O", 0.3279, 0.0728, 0.6661], ["O", 0.0096, 0.0448, 0.6417], ["Ti", 0.477, 0.2172, 0.9592], ["Ti", 0.1235, 0.7009, 0.3974], ["B", 0.1291, 0.7219, 0.6493], ["O", 0.1044, 0.6412, 0.728], ["O", 0.321, 0.9792, 0.4925], ["O", 0.8646, 0.6297, 0.8479], ["Ti", 0.2439, 0.368, 0.0458], ["O", 0.8818, 0.8031, 0.0751], ["O", 0.9224, 0.0277, 0.8381], ["O", 0.8278, 0.9497, 0.3134], ["O", 0.0835, 0.362, 0.6736], ["Ti", 0.6515, 0.0469, 0.0765]]}, "run_times": ["r²SCAN and HSE06 on the channel's crystal in our DFT code (4 atoms): 11 s on 16 vCPUs (Intel Xeon).", "melt and quench of the insulator on the channel with PET-MAD, 10 runs (293 atoms): 709 to 2,145 s each on 16 vCPUs (AMD EPYC, Intel Xeon).", "r²SCAN relaxation of the stack in our DFT code, 10 runs (383 atoms): 518 to 871 s each on 16 vCPUs (AMD EPYC, Intel Xeon).", "melt, quench and vibrations of the glass with PET-MAD, on its energy's gradient, 6 runs (116 atoms): 3,727 to 3,994 s each on 4 vCPUs (AMD EPYC).", "r²SCAN relaxation of the glass in our DFT code, 6 runs (116 atoms): 263 to 800 s each on 16 vCPUs (AMD EPYC, Intel Xeon).", "levels of the glass in our DFT code, once with HSE06 and twice with dielectric-dependent PBE0, 6 runs (116 atoms): 369 to 1,157 s each on 16 vCPUs (AMD EPYC, Intel Xeon)."]}